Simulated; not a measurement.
{"material": "amorphous Si₀.₈Hf₀.₂O₁.₇₁N₀.₁₉ on GaN", "family": "amorphous insulators on GaN and silicon carbide", "design": {"channel": "GaN", "host": "Si", "guest": "Hf", "share": 0.2, "nitrogen": 0.1}, "what": "one cell of amorphous Si₀.₈Hf₀.₂O₁.₇₁N₀.₁₉", "formula": "Hf8N8O68Si32", "method": "Quenched from the melt with the learned potential PET-MAD, which also gave the vibrations, and relaxed with its cell in r²SCAN (our DFT code). The gap with vibrations is from one snapshot, so its difference from the gap at rest is noisy. A gap is at Γ. It passes over one filled level for every 20 anions, and up to as many empty ones that are spread over fewer than ten atoms. The optical permittivity is from r²SCAN in VASP.", "check_against_measurements": {"summary": "Barriers for holes were compared with 18 photoemission values from three groups, mostly of simple oxides on GaN. A change of insulator within one group's values was 0.63 eV off, against 1.03 eV for predicting no change, but among the metal oxides alone it was hardly better than predicting no change. Barriers for electrons failed the same check (1.6 eV off, no better than no change), and oxynitrides, the interface's own dipole and the other properties are unchecked.", "properties": {"barrier for holes": {"bar": "missed, with an error in a change of 0.63 eV, where 0.5 was allowed and predicting no change gives 1.03", "least_change_taken_as_resolved": "0.65 eV"}}, "failed": {"barrier for electrons": "an error in a change of 1.63 eV, against a bar of 0.50 and 1.60 for predicting no change"}}, "known_limit": "Against 12 measured cases on GaN and SiC, ten of this method's conduction edges were within about 0.8 eV, as often high as low. MgO's was about 3 eV too low, and that of an oxide of Al and Ti 1.5 eV too high. So a change in the barrier for electrons between insulators was no better than predicting none.", "caveats": ["By our own rule, a cell is partly crystallised if its cations' strongest Bragg peak is over half a perfect crystal's. Glassy ones have 0.15 to 0.4 of it, and some lie between.", "The hybrid's gaps of these glasses can miss those of real films by about 2 eV either way. Silica's is 9.9 eV against a measured 8.9 (Afanas'ev and Stesmans, 2000), and MgO's barriers on GaN are 2.3 eV for holes and 0.1 for electrons, against a measured 1.2 and 2.8 (Supardan and colleagues, 2019)."], "quench_ps": 13.8, "partly_crystallised": false, "density_g_cm3": 3.688, "optical_permittivity_zz": 2.703, "gap_ev": {"r2scan": 5.231, "hse06": 6.36, "dielectric_dependent_pbe0": 8.31, "dielectric_dependent_pbe0_with_vibrations": 7.151}, "cations": {"Hf": {"anions_around": 5.75, "median_bond_angstrom": 2.091}, "Si": {"anions_around": 4.0, "median_bond_angstrom": 1.628}}, "largest_force_left_ev_angstrom": 0.057, "structure_from_learned_potential": {"lattice_angstrom": [[11.685, 0.0, 0.0], [0.0, 11.685, 0.0], [0.0, 0.0, 11.685]], "sites_fractional": [["O", 0.7302, 0.8443, 0.1852], ["Si", 0.028, 0.5074, 0.757], ["O", 0.2493, 0.1248, 0.4671], ["Si", 0.861, 0.3105, 0.7908], ["Si", 0.2465, 0.722, 0.9902], ["O", 0.0935, 0.297, 0.489], ["O", 0.9672, 0.3375, 0.2983], ["Si", 0.7296, 0.2894, 0.4451], ["Hf", 0.8307, 0.9601, 0.8842], ["O", 0.4874, 0.1435, 0.737], ["O", 0.7054, 0.8316, 0.8652], ["O", 0.1614, 0.8948, 0.794], ["N", 0.5433, 0.5685, 0.5943], ["O", 0.5457, 0.7926, 0.0195], ["Si", 0.4487, 0.0645, 0.8421], ["N", 0.2529, 0.3961, 0.0505], ["O", 0.5293, 0.6361, 0.1719], ["Si", 0.9435, 0.3109, 0.0531], ["O", 0.7686, 0.003, 0.0316], ["O", 0.9514, 0.9829, 0.7454], ["O", 0.726, 0.2745, 0.3062], ["Si", 0.3692, 0.3768, 0.6364], ["O", 0.9524, 0.896, 0.3244], ["Si", 0.4004, 0.3805, 0.0507], ["O", 0.1151, 0.0491, 0.2577], ["O", 0.9056, 0.2923, 0.9222], ["Si", 0.9817, 0.3539, 0.4333], ["Hf", 0.6107, 0.8797, 0.7206], ["O", 0.0811, 0.1418, 0.8428], ["Si", 0.115, 0.7811, 0.5029], ["O", 0.1768, 0.2661, 0.2304], ["Hf", 0.4815, 0.5216, 0.7816], ["Si", 0.5343, 0.4695, 0.4902], ["O", 0.9103, 0.2039, 0.715], ["N", 0.3252, 0.5103, 0.6917], ["Si", 0.5525, 0.158, 0.0656], ["O", 0.5123, 0.5268, 0.3653], ["O", 0.1553, 0.499, 0.2627], ["O", 0.5868, 0.0487, 0.1498], ["O", 0.1096, 0.6919, 0.393], ["Si", 0.1795, 0.2087, 0.5538], ["O", 0.0998, 0.1199, 0.6244], ["Si", 0.8585, 0.9936, 0.3644], ["O", 0.7171, 0.0313, 0.773], ["Si", 0.2733, 0.9875, 0.4854], ["O", 0.5781, 0.9829, 0.3758], ["Si", 0.0062, 0.8405, 0.0077], ["Si", 0.1317, 0.5549, 0.3917], ["O", 0.4212, 0.4406, 0.1759], ["O", 0.011, 0.6397, 0.7861], ["O", 0.5164, 0.7682, 0.4442], ["N", 0.8374, 0.3782, 0.1246], ["Si", 0.5253, 0.5123, 0.2305], ["Si", 0.4856, 0.8794, 0.3652], ["O", 0.0998, 0.5064, 0.6397], ["O", 0.4641, 0.9282, 0.8067], ["O", 0.1464, 0.8235, 0.0101], ["O", 0.7459, 0.6845, 0.0293], ["O", 0.7741, 0.9612, 0.467], ["Si", 0.0565, 0.9845, 0.3635], ["O", 0.4491, 0.4481, 0.9407], ["O", 0.317, 0.0697, 0.8734], ["O", 0.4424, 0.2463, 0.0717], ["O", 0.9388, 0.7788, 0.1087], ["N", 0.6788, 0.1717, 0.513], ["O", 0.9962, 0.9778, 0.9923], ["O", 0.1692, 0.6078, 0.0004], ["O", 0.3375, 0.734, 0.093], ["O", 0.475, 0.8426, 0.2328], ["Si", 0.6448, 0.728, 0.9447], ["Si", 0.1206, 0.1528, 0.1673], ["Si", 0.6543, 0.0316, 0.4806], ["N", 0.149, 0.9153, 0.4507], ["O", 0.2354, 0.5332, 0.4781], ["O", 0.0004, 0.1962, 0.1076], ["O", 0.9611, 0.0782, 0.4134], ["O", 0.9938, 0.7951, 0.5709], ["O", 0.8599, 0.3236, 0.49], ["Hf", 0.3171, 0.8337, 0.7257], ["Si", 0.7122, 0.9837, 0.1566], ["Si", 0.1702, 0.3896, 0.1716], ["Si", 0.5535, 0.7079, 0.5667], ["O", 0.3085, 0.7306, 0.8689], ["O", 0.1063, 0.4442, 0.8553], ["O", 0.2025, 0.1059, 0.0696], ["O", 0.3101, 0.9598, 0.6139], ["O", 0.2672, 0.2818, 0.6329], ["N", 0.2019, 0.7247, 0.6169], ["O", 0.7878, 0.0443, 0.2568], ["O", 0.4687, 0.7697, 0.6648], ["O", 0.3661, 0.9391, 0.3969], ["O", 0.7252, 0.2965, 0.7735], ["O", 0.8383, 0.6279, 0.2267], ["Si", 0.7131, 0.3306, 0.1793], ["Hf", 0.0304, 0.8007, 0.7347], ["Hf", 0.645, 0.1687, 0.6916], ["Si", 0.011, 0.1103, 0.7285], ["O", 0.9117, 0.4324, 0.7468], ["O", 0.0053, 0.4976, 0.4212], ["O", 0.6606, 0.2434, 0.0856], ["O", 0.6523, 0.3971, 0.4819], ["N", 0.0466, 0.4236, 0.0832], ["O", 0.5905, 0.6383, 0.8569], ["O", 0.5913, 0.9964, 0.5989], ["Si", 0.8091, 0.7347, 0.1433], ["Hf", 0.9345, 0.4859, 0.2188], ["O", 0.9342, 0.8106, 0.8887], ["O", 0.6724, 0.7672, 0.6116], ["Hf", 0.1646, 0.0277, 0.9268], ["Si", 0.4709, 0.7526, 0.1295], ["Si", 0.1494, 0.4727, 0.9811], ["Si", 0.2212, 0.574, 0.614], ["O", 0.6402, 0.4461, 0.1957], ["O", 0.4827, 0.3635, 0.719], ["O", 0.4258, 0.3819, 0.5091], ["O", 0.5385, 0.0964, 0.9433]]}, "structure_after_r2scan": {"lattice_angstrom": [[11.769, 0.0, -0.318], [0.0, 11.389, 0.061], [-0.318, 0.061, 11.855]], "sites_fractional": [["O", 0.7368, 0.8441, 0.1832], ["Si", 0.0364, 0.5153, 0.7602], ["O", 0.2411, 0.1194, 0.464], ["Si", 0.8627, 0.3219, 0.7867], ["Si", 0.2414, 0.7243, 0.987], ["O", 0.0962, 0.2963, 0.4908], ["O", 0.9658, 0.3255, 0.2977], ["Si", 0.7307, 0.2991, 0.4438], ["Hf", 0.8215, 0.9727, 0.885], ["O", 0.4781, 0.1286, 0.7342], ["O", 0.6929, 0.843, 0.8718], ["O", 0.1569, 0.8954, 0.782], ["N", 0.5467, 0.5695, 0.5958], ["O", 0.544, 0.8018, 0.0253], ["Si", 0.4438, 0.061, 0.8458], ["N", 0.2524, 0.391, 0.0592], ["O", 0.5195, 0.6377, 0.1678], ["Si", 0.9375, 0.3082, 0.0513], ["O", 0.772, 0.011, 0.0339], ["O", 0.9421, 0.9925, 0.7411], ["O", 0.7264, 0.2771, 0.3077], ["Si", 0.3828, 0.3656, 0.6297], ["O", 0.9419, 0.8872, 0.3361], ["Si", 0.3976, 0.3691, 0.052], ["O", 0.1023, 0.0287, 0.2495], ["O", 0.9008, 0.2942, 0.9194], ["Si", 0.9815, 0.346, 0.4304], ["Hf", 0.5995, 0.8959, 0.7235], ["O", 0.0831, 0.1463, 0.8411], ["Si", 0.1233, 0.77, 0.5043], ["O", 0.1734, 0.2506, 0.2306], ["Hf", 0.4891, 0.5075, 0.7883], ["Si", 0.539, 0.4758, 0.4875], ["O", 0.9163, 0.221, 0.7093], ["N", 0.3385, 0.4954, 0.6915], ["Si", 0.5494, 0.1559, 0.0662], ["O", 0.5064, 0.5304, 0.3619], ["O", 0.1553, 0.4872, 0.2665], ["O", 0.5906, 0.0439, 0.1464], ["O", 0.1167, 0.6825, 0.3932], ["Si", 0.1807, 0.2018, 0.554], ["O", 0.0999, 0.1191, 0.6276], ["Si", 0.8584, 0.9964, 0.3704], ["O", 0.7098, 0.0506, 0.7747], ["Si", 0.2744, 0.9812, 0.4853], ["O", 0.5783, 0.9933, 0.3757], ["Si", 0.9989, 0.8423, 0.9968], ["Si", 0.1351, 0.5428, 0.3934], ["O", 0.4371, 0.4268, 0.1728], ["O", 0.0278, 0.6518, 0.7872], ["O", 0.5275, 0.7733, 0.4489], ["N", 0.8364, 0.377, 0.1226], ["Si", 0.5296, 0.5136, 0.2312], ["Si", 0.4888, 0.8845, 0.3684], ["O", 0.1073, 0.5032, 0.6484], ["O", 0.457, 0.9203, 0.8166], ["O", 0.1391, 0.8269, 0.9963], ["O", 0.7419, 0.6851, 0.0293], ["O", 0.7765, 0.9773, 0.4724], ["Si", 0.0536, 0.9737, 0.3625], ["O", 0.4432, 0.4305, 0.9383], ["O", 0.3163, 0.0707, 0.8811], ["O", 0.4309, 0.2297, 0.0726], ["O", 0.9394, 0.7833, 0.1006], ["N", 0.672, 0.1872, 0.5153], ["O", 0.9912, 0.9832, 0.9798], ["O", 0.1679, 0.6083, 0.0131], ["O", 0.3347, 0.7525, 0.0874], ["O", 0.475, 0.847, 0.2374], ["Si", 0.6366, 0.736, 0.9492], ["Si", 0.1129, 0.1378, 0.164], ["Si", 0.6541, 0.0436, 0.4825], ["N", 0.1524, 0.9056, 0.448], ["O", 0.2347, 0.5102, 0.4846], ["O", 0.9935, 0.1881, 0.1038], ["O", 0.9695, 0.0774, 0.4116], ["O", 0.0051, 0.7851, 0.5684], ["O", 0.8637, 0.3235, 0.4882], ["Hf", 0.3146, 0.8251, 0.7234], ["Si", 0.7186, 0.9858, 0.155], ["Si", 0.1705, 0.378, 0.1739], ["Si", 0.5566, 0.7132, 0.5748], ["O", 0.2977, 0.7234, 0.8678], ["O", 0.1117, 0.4459, 0.8609], ["O", 0.1948, 0.0934, 0.071], ["O", 0.3082, 0.9584, 0.6159], ["O", 0.2804, 0.2706, 0.6265], ["N", 0.2208, 0.7129, 0.6074], ["O", 0.7898, 0.048, 0.2589], ["O", 0.4675, 0.7757, 0.6624], ["O", 0.3698, 0.9386, 0.4035], ["O", 0.7274, 0.3105, 0.7648], ["O", 0.8508, 0.6281, 0.2233], ["Si", 0.7142, 0.3373, 0.1819], ["Hf", 0.0157, 0.8165, 0.7308], ["Hf", 0.6257, 0.1901, 0.6877], ["Si", 0.0102, 0.1188, 0.7258], ["O", 0.9146, 0.4486, 0.7511], ["O", 0.0063, 0.4927, 0.4149], ["O", 0.6475, 0.2541, 0.0906], ["O", 0.6624, 0.4154, 0.4742], ["N", 0.0461, 0.418, 0.084], ["O", 0.578, 0.64, 0.8658], ["O", 0.589, 0.0073, 0.5943], ["Si", 0.8144, 0.7356, 0.1397], ["Hf", 0.942, 0.4817, 0.2189], ["O", 0.9196, 0.8128, 0.8809], ["O", 0.6707, 0.7776, 0.6309], ["Hf", 0.165, 0.0243, 0.9232], ["Si", 0.4682, 0.7625, 0.13], ["Si", 0.1478, 0.4707, 0.989], ["Si", 0.2294, 0.5614, 0.6156], ["O", 0.6523, 0.461, 0.2056], ["O", 0.5015, 0.3463, 0.7134], ["O", 0.4393, 0.3761, 0.5078], ["O", 0.5403, 0.1014, 0.9409]]}, "run_times": ["r²SCAN and HSE06 on the channel's crystal in our DFT code (4 atoms): 11 s on 16 vCPUs (Intel Xeon).", "melt, quench and vibrations of the glass with PET-MAD, 6 runs (116 atoms): 3,209 to 3,481 s each on 4 vCPUs (AMD EPYC).", "r²SCAN relaxation of the glass in our DFT code, 6 runs (116 atoms): 228 to 942 s each on 16 vCPUs (AMD EPYC, Intel Xeon).", "levels of the glass in our DFT code, once with HSE06 and twice with dielectric-dependent PBE0, 6 runs (116 atoms): 462 to 1,252 s each on 16 vCPUs (AMD EPYC, Intel Xeon).", "melt and quench of the insulator on the channel with PET-MAD, 10 runs (293 atoms): 1,314 to 7,135 s each on 16 vCPUs (AMD EPYC, Intel Xeon).", "r²SCAN relaxation of the stack in our DFT code, 10 runs (383 atoms): 347 to 635 s each on 16 vCPUs (AMD EPYC, Intel Xeon)."]}